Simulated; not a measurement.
{"formula": "MgCdGa4S8", "space_group": "P-4", "property": "relaxed structure and formation energy", "method": {"name": "r²SCAN", "program": "dft", "known_error": "On compounds other than oxides and halides in our tests, it missed measured formation enthalpies by 0.06 eV per atom and volumes by 1.6% on average. Its competing phases and elements may have used any of our builds. Put on one zero, their energies agreed within 0.13 meV per atom in nine of ten, but about one magnetic run in fifty ended in another state."}, "notes": ["A learned potential took the relaxation's first steps, and DFT finished it. No distortion of lower symmetry was looked for, except any that an order of spins or orbitals brings, so the crystal may be unstable against one.", "The hull is built from a list of measured and predicted phases of these elements, in the same method. Most of those were relaxed by a learned potential and then loosely by DFT, which in a few left the potential's cell as it was.", "A label such as Ga1 counts that element's sites, in the structure's order.", "Our list of phases has no other structure of this formula, so none was compared.", "The gap in r²SCAN is typically 20 to 30% too narrow, by our tests."], "structure": {"cell": {"a": 5.563, "c": 10.202}, "sites": [["Mg", "1a", 0, 0, 0], ["Cd", "1d", 0.5, 0.5, 0.5], ["Ga", "1b", 0, 0, 0.5], ["Ga", "1c", 0.5, 0.5, 0], ["Ga", "2g", 0, 0.5, 0.2482], ["S", "4h", 0.2288, 0.2326, 0.3635], ["S", "4h", 0.2603, 0.7323, 0.1307]], "relaxed_in": "r²SCAN", "before_relaxation": {"source": "a calculated one, made by putting other elements into a structure from the Materials Project or the Crystallography Open Database and relaxing it with the learned potential PET-OMat", "space_group": "P-4", "cell": {"a": 5.578, "c": 10.47}, "sites": [["Mg", "1a", 0, 0, 0], ["Cd", "1d", 0.5, 0.5, 0.5], ["Ga", "1b", 0, 0, 0.5], ["Ga", "1c", 0.5, 0.5, 0], ["Ga", "2g", 0, 0.5, 0.248], ["S", "4h", 0.2297, 0.2321, 0.3636], ["S", "4h", 0.2604, 0.7338, 0.1303]]}}, "values": {"formation_energy_eV_per_atom": -0.961, "energy_above_hull_meV_per_atom": 4, "cohesive_energy_eV_per_atom": 3.66, "band_gap_eV": 2.98, "gap_is_direct": true, "least_direct_gap_eV": 2.98, "density_g_per_cm3": 3.53, "volume_Å3_per_atom": 22.55, "magnetic_order": "none", "dimensions_of_bonding": 3, "is_polar": false, "nearest_neighbours_Å": {"Ga–S": 2.28, "Mg–S": 2.47, "Cd–S": 2.54}, "neighbours": {"Mg": "4 S at 2.47 Å [MgS₄ tetrahedron, angles 107 to 115°]", "Cd": "4 S at 2.54 Å [CdS₄ tetrahedron]", "Ga1, Ga2 and Ga3": "4 S at 2.28 to 2.29 Å [GaS₄ tetrahedron, angles 105 to 118°]", "S1": "2 Ga at 2.28 and 2.29 Å (112° apart) and 1 Cd at 2.54 Å", "S2": "2 Ga at 2.28 and 2.29 Å and 1 Mg at 2.47 Å"}, "shortest_distances_of_other_pairs_Å": {"Mg–Ga": 3.76, "Ga–Ga": 3.76, "Cd–Ga": 3.79}, "lowest_mixture_of_other_formulas": [{"formula": "CdGa2S4", "space_group": "I-4", "share_of_atoms": 0.5, "formation_energy_eV_per_atom": -0.846, "structure_is_from": "the Materials Project"}, {"formula": "MgGa2S4", "space_group": "C2/c", "share_of_atoms": 0.5, "formation_energy_eV_per_atom": -1.083, "structure_is_from": "the Materials Project"}], "energy_above_that_mixture_meV_per_atom": 4}, "notes_on_the_results": {"notes": ["Through its 4 S, Mg shares corners with 8 Ga. Through its 4 S, Cd shares corners with 8 Ga. Through its 4 S, Ga1 shares corners with 4 Cd and 4 Ga (Ga–S–Ga 112°). Through its 4 S, Ga2 shares corners with 4 Mg and 4 Ga (Ga–S–Ga 111°). Through its 4 S, Ga3 shares corners with 2 Mg, 2 Cd and 4 Ga (Ga–S–Ga 111 to 112°).", "The formation energy is relative to hcp Mg, hcp Cd, α-Ga and orthorhombic S₈.", "No moments survive from a start with parallel spins.", "The band gap is direct, at Γ."]}, "run_times": {"relaxation_and_ground_state": ["The learned potential PET-MAD, first guess at the structure, which DFT may not use (14 atoms): 18 s on 4 vCPUs (AMD EPYC).", "r²SCAN single point, 2 runs (14 atoms): 20 s (128 k-points) and 27 s (36 k-points, spin-polarised) on 4 vCPUs (Intel Xeon).", "r²SCAN relaxation (14 atoms, 36 k-points, 4 steps): 13 s on 4 vCPUs (Intel Xeon Platinum 8488C).", "r²SCAN single point with band energies (14 atoms, 36 k-points, bands at 50 k-points): 6 s on 16 vCPUs (AMD EPYC).", "r²SCAN single point with band energies (14 atoms, 36 k-points, bands at 3 k-points): 7 s on 4 vCPUs (AMD EPYC).", "Together these used 7.3 vCPU-minutes."]}}